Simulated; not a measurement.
{"subject": "InAs with Ca on 3.12% of the In sites (5.6×10²⁰ cm⁻³)", "series": ["Dopants on 3.12% of the In sites of InAs (5.6×10²⁰ cm⁻³)", "Ca on In in InAs"], "host": {"name": "InAs", "space_group": "F-43m", "conventional_vectors_ang": {"a": [6.082, 0.0, 0.0], "b": [0.0, 6.082, 0.0], "c": [0.0, 0.0, 6.082]}, "about": "Its lattice was relaxed beforehand in our DFT code, with r²SCAN+rVV10.", "conduction_edge_at": "Γ", "valence_edge_at": "Γ"}, "cell": {"about": "One neutral dopant in a periodic cell with the undoped lattice, so the dopants form an ordered array, all of them substitutional, with no pairs, clusters or compensating defects. It doesn't show whether so much can be dissolved, or how much of it would be active in a real sample. In particular, one neutral dopant can't form a negative DX centre by taking another's electron.", "formula": "In31As32Ca", "nearest_dopants_apart_ang": 12.2, "vectors_ang": [[12.165, 0.0, 0.0], [0.0, 12.165, 0.0], [0.0, 0.0, 12.165]]}, "structure": {"method": "r²SCAN in VASP 6.6.1 (our patched build), on a k-mesh of 3×3×3, through Γ, with our own optimiser. PBEsol first relaxed 6 starts with no symmetry in a cell of 64 atoms: the dopant on its site, with its neighbours moved out or in, with a bond broken in either of two ways, and shaken. r²SCAN then relaxed the lowest few there, each with the symmetry that it nearly had, and the best once more with no symmetry and a bond stretched. A form with less symmetry is taken only if it's lower by about 0.03 eV. In r²SCAN, a dopant whose valence differs from the replaced atom's began with a moment, and unless one is given lost it, or was lower without it. A hybrid's own relaxation, which wasn't run, might trap a carrier that this leaves free.", "site": "In site, beside 4 As", "point_group": "-43m", "keeps_the_site's_symmetry": true, "dopant's_move_ang": 0.0, "bonds_ang": ["As 2.784", "As 2.784", "As 2.784", "As 2.784"], "the_replaced_atom's_bonds_ang": ["As 2.634", "As 2.634", "As 2.634", "As 2.634"], "atoms_near_the_dopant_ang": ["Ca 0.000 0.000 0.000", "As 1.608 1.608 1.608", "As 1.608 -1.608 -1.608", "As -1.608 1.608 -1.608", "As -1.608 -1.608 1.608"]}, "lattice_strain": {"method": "r²SCAN in VASP 6.6.1 (our patched build): the doped cell's stress, less the undoped cell's and corrected for the plane waves' cutoff and the forces left on its atoms, over the host's stiffness. This is the strain that would free the cell, to first order, averaged over the dopant's orientations. It includes the free carriers' own effect. The bands below are at the undoped lattice, and the gap's further change is the undoped host's under this strain, in r²SCAN.", "known_error": "Against measured lattices, for 17 dopants in Si, Ge, diamond, GaAs, GaSb and two oxides, the median error in the strain over the dopants' density was 0.25 Å³, or 9%, with every sign right, which passed our check. In those oxides, Nb's in SrTiO₃ was 1% too large, and Sn's in In₂O₃ 37% too small. It has no layered host.", "mean_linear_strain_percent": 0.234, "linear_strain_over_the_dopants'_density_ang3": 4.21, "gap's_further_change_eV": -0.039}, "bands": {"method": "Each method is a self-consistent run in VASP 6.6.1 (our patched build) on the structure above, with a Gaussian smearing of 0.08 eV and no spin–orbit coupling. Our own script unfolds its orbitals by projecting them on the host's Bloch states. A doped cell's band edge is where most of the weight of the host's edge state has gone, so the dopant's own states may lie in the gap beyond it. Where the dopant splits degenerate states, an edge or valley is the mean of those that fold onto one k-point of the cell. Changes are from the same cell with no dopant, and an edge's own shift is against the mean potential at the cores of the host's atoms beyond the dopant's neighbours. A share on an atom is that of the weight within all the atoms' spheres. Carriers count as free where over half of their orbital (or 35%, if that gives a whole number of them) lies on the host's few states nearest the edge, or nearly all on its nearest dozen, and the edge itself holds some. Two filled orbitals that share one such state evenly count as one. The plane waves reach 330 eV, with the PAW files As_GW, Ca_sv and In_d_GW. The undoped host's Fermi surface for that many carriers comes from fine k-meshes of its primitive cell, in the same method, at 0 K, and gives the rigid bands' values. The unfolded band's shift and slope at 4 pairs of k-points then give the values with the dopant, and those with the same carriers in a uniform background in its place. Those points lie away from the array's Bragg planes, on HSE06's surface for the nearest of 0.5, 1, 2 or 3 carriers in the cell. An ordered array also slows an orbital just by mixing in the host's states that it folds nearby, as a random alloy wouldn't. So the slope is divided by that which the same mixture of up to 14 of the nearest would have in the rigid bands. The Fermi level and the edges keep the array's repulsion between those states, except among nearly level ones, whose mean is taken. The optical mass is ne²/ε₀ωp², with ωp unscreened, so a measured plasma edge lies lower by about √ε∞. It has no enhancement by phonons. None of these functionals has the carriers' dynamical screening, which narrows a real doped crystal's gap, and only the hybrid has part of their exchange. The absorption edge is the lowest vertical transition that the carriers don't block, whether or not it's allowed, with no excitons or band tails. The band that holds no carriers is taken to shift as its edge does. The array folds host states near the valence edge onto each other, and the dopant's self-consistent potential mixes them. The scattering potential is the root-mean-square matrix element between those that first become nearly level, about 0.24 eV from the edge and 0.52 Å⁻¹ apart, times the cell's volume. Where a second band is nearly level at the same wavevector, the mean includes the element with it too, which may be zero by symmetry. In the Born approximation the rate of scattering between them goes as its square. It isn't a mobility, and says nothing of scattering between other states. It's left out where the dopant mixes them strongly with further levels.", "known_error": "The masses missed our check against measured plasma energies: for 10 pairs of host and dopant, HSE06's median error was 32%, and the meta-GGAs' 19 to 34%. In HSE06, Mo in In₂O₃ got no mass, and counts as a miss. P in Ge was within 1%, Sn in In₂O₃ about 10% too light, C in GaAs 45% too heavy, and Nb in SrTiO₃ 65% too light. Two labs' masses for Al in ZnO themselves differ by a factor of 1.8. The rise of the absorption edge, or of the Fermi level over the valence edge, missed our check: for 10 donors in oxides and GaN, HSE06's was always above the measured one, by a median of 0.24 eV, or 82%, and the meta-GGAs' by 0.23 to 0.29 eV. It had the right order in 39 of the 41 pairs of one lab's samples that differ by over 0.05 eV. The gap's narrowing by carriers missed our check: for Si in β-Ga₂O₃ and Zn in GaAs, HSE06 gave only about 12% of that inferred from measurements, and the meta-GGAs about 5%. In our tests on F in ZnO and Al in Si, a cutoff of 620 eV with finer grids moved the meta-GGAs' change of gap, Fermi level and mass by at most 1%. For Al in 54 atoms of Si, a finer k-mesh moved HSE06's by 3%, 1% and under 1%. The array's shape matters. For 147 dopants in two shapes of cell, scaled to one concentration, r²SCAN's change of gap differed by a median of 0.012 eV (28% of it), and for one in ten by over 0.04 eV, or more than its own size. Between two shapes of cell, for 120 donors and acceptors in r²SCAN, the dopant's effect on the Fermi level differed by a median of 0.006 eV (2% of its depth), and for one in ten by over 0.04 eV (9%). Its effect on the mass differed by under 4% of the mass for nine in ten. ", "HSE06, a screened hybrid": {"k_mesh": "2×2×2, shifted off Γ", "spin": "It was run without spin.", "outcome": "Each dopant gives 1 free hole to the host's valence band, or 5.6×10²⁰ cm⁻³.", "undoped_gap_eV": 0.381, "gap_change_eV": 0.09, "conduction_edge": {"shift_eV": 0.121, "weight_kept_percent": 92, "on_the_dopant_percent": 0.1}, "valence_edge": {"shift_eV": 0.031, "weight_kept_percent": 98, "on_the_dopant_percent": 1.4}, "free_holes": {"with_the_dopant": {"fermi_level_below_the_valence_edge_eV": 0.171, "fermi_level_below_the_conduction_edge_eV": 0.642, "absorption_edge's_rise_eV": 0.435, "optical_mass_in_electron_masses": 0.496, "unscreened_plasma_energy_eV": 1.24}, "undoped_in_a_uniform_background": {"gap_change_eV": -0.008, "fermi_level_below_the_valence_edge_eV": 0.193, "absorption_edge's_rise_eV": 0.359, "optical_mass_in_electron_masses": 0.44, "unscreened_plasma_energy_eV": 1.32}, "undoped_with_rigid_bands": {"fermi_level_below_the_valence_edge_eV": 0.19, "absorption_edge's_rise_eV": 0.364, "optical_mass_in_electron_masses": 0.442, "unscreened_plasma_energy_eV": 1.32, "states_at_the_fermi_level_per_eV_cm3": 4.5e+21}}, "band_at_the_fermi_surface": {"slope_over_the_undoped_band's": 0.89, "at_each_pair_of_k_points": [0.92, 0.89, 0.88, 0.88], "with_only_the_seven_nearest_put_down_to_the_array": 0.88, "with_the_array's_own_slowing": 0.86, "weight_kept_percent": 93, "on_the_dopant_percent": 1.7, "mostly_in_its_shell": "d", "on_the_replaced_atom_when_undoped_percent": 0.8}, "scattering_potential_for_holes_eV_ang3": 37.0}, "r²SCAN, a meta-GGA": {"k_mesh": "6×6×6, shifted off Γ", "spin": "It was run without spin.", "outcome": "Each dopant gives 1 free hole to the host's valence band, or 5.6×10²⁰ cm⁻³.", "gap_change_eV": 0.105, "conduction_edge": {"shift_eV": 0.122, "weight_kept_percent": 92, "on_the_dopant_percent": 0.2}, "valence_edge": {"shift_eV": 0.016, "weight_kept_percent": 97, "on_the_dopant_percent": 1.7}, "free_holes": {"with_the_dopant": {"fermi_level_below_the_valence_edge_eV": 0.156, "fermi_level_below_the_conduction_edge_eV": 0.39, "absorption_edge's_rise_eV": 0.434, "optical_mass_in_electron_masses": 0.539, "unscreened_plasma_energy_eV": 1.19}, "undoped_in_a_uniform_background": {"gap_change_eV": 0.01, "fermi_level_below_the_valence_edge_eV": 0.181, "absorption_edge's_rise_eV": 0.364, "optical_mass_in_electron_masses": 0.466, "unscreened_plasma_energy_eV": 1.28}, "undoped_with_rigid_bands": {"fermi_level_below_the_valence_edge_eV": 0.182, "absorption_edge's_rise_eV": 0.354, "optical_mass_in_electron_masses": 0.463, "unscreened_plasma_energy_eV": 1.29, "states_at_the_fermi_level_per_eV_cm3": 4.7e+21}, "rigid_bands'_change_with_spin_orbit_coupling": {"fermi_level's_depth_eV": 0.095, "optical_mass_percent": 25}}, "band_at_the_fermi_surface": {"slope_over_the_undoped_band's": 0.86, "at_each_pair_of_k_points": [0.89, 0.86, 0.85, 0.85], "with_only_the_seven_nearest_put_down_to_the_array": 0.84, "with_the_array's_own_slowing": 0.82, "weight_kept_percent": 90, "on_the_dopant_percent": 2.2, "mostly_in_its_shell": "d", "on_the_replaced_atom_when_undoped_percent": 0.8}, "scattering_potential_for_holes_eV_ang3": 41.0}, "TASK, a meta-GGA made for band gaps": {"k_mesh": "6×6×6, shifted off Γ", "spin": "It was run without spin.", "outcome": "Each dopant gives 1 free hole to the host's valence band, or 5.6×10²⁰ cm⁻³.", "gap_change_eV": 0.11, "conduction_edge": {"shift_eV": 0.129, "weight_kept_percent": 91, "on_the_dopant_percent": 0.1}, "valence_edge": {"shift_eV": 0.019, "weight_kept_percent": 97, "on_the_dopant_percent": 1.5}, "free_holes": {"with_the_dopant": {"fermi_level_below_the_valence_edge_eV": 0.162, "fermi_level_below_the_conduction_edge_eV": 0.926, "absorption_edge's_rise_eV": 0.435, "optical_mass_in_electron_masses": 0.526, "unscreened_plasma_energy_eV": 1.21}, "undoped_in_a_uniform_background": {"gap_change_eV": 0.012, "fermi_level_below_the_valence_edge_eV": 0.187, "absorption_edge's_rise_eV": 0.362, "optical_mass_in_electron_masses": 0.454, "unscreened_plasma_energy_eV": 1.3}, "undoped_with_rigid_bands": {"fermi_level_below_the_valence_edge_eV": 0.188, "absorption_edge's_rise_eV": 0.351, "optical_mass_in_electron_masses": 0.451, "unscreened_plasma_energy_eV": 1.3, "states_at_the_fermi_level_per_eV_cm3": 4.5e+21}}, "band_at_the_fermi_surface": {"slope_over_the_undoped_band's": 0.86, "at_each_pair_of_k_points": [0.89, 0.86, 0.85, 0.85], "with_only_the_seven_nearest_put_down_to_the_array": 0.84, "with_the_array's_own_slowing": 0.82, "weight_kept_percent": 90, "on_the_dopant_percent": 2.0, "mostly_in_its_shell": "d", "on_the_replaced_atom_when_undoped_percent": 0.8}, "scattering_potential_for_holes_eV_ang3": 43.0}, "LAK, a meta-GGA made for gaps and bonding": {"k_mesh": "6×6×6, shifted off Γ", "spin": "It was run without spin.", "outcome": "Each dopant gives 1 free hole to the host's valence band, or 5.6×10²⁰ cm⁻³.", "gap_change_eV": 0.086, "conduction_edge": {"shift_eV": 0.107, "weight_kept_percent": 93, "on_the_dopant_percent": 0.1}, "valence_edge": {"shift_eV": 0.021, "weight_kept_percent": 97, "on_the_dopant_percent": 1.6}, "free_holes": {"with_the_dopant": {"fermi_level_below_the_valence_edge_eV": 0.151, "fermi_level_below_the_conduction_edge_eV": 0.825, "absorption_edge's_rise_eV": 0.393, "optical_mass_in_electron_masses": 0.558, "unscreened_plasma_energy_eV": 1.17}, "undoped_in_a_uniform_background": {"gap_change_eV": 0.005, "fermi_level_below_the_valence_edge_eV": 0.175, "absorption_edge's_rise_eV": 0.335, "optical_mass_in_electron_masses": 0.483, "unscreened_plasma_energy_eV": 1.26}, "undoped_with_rigid_bands": {"fermi_level_below_the_valence_edge_eV": 0.176, "absorption_edge's_rise_eV": 0.331, "optical_mass_in_electron_masses": 0.481, "unscreened_plasma_energy_eV": 1.26, "states_at_the_fermi_level_per_eV_cm3": 4.9e+21}}, "band_at_the_fermi_surface": {"slope_over_the_undoped_band's": 0.86, "at_each_pair_of_k_points": [0.89, 0.86, 0.85, 0.85], "with_only_the_seven_nearest_put_down_to_the_array": 0.84, "with_the_array's_own_slowing": 0.82, "weight_kept_percent": 90, "on_the_dopant_percent": 2.1, "mostly_in_its_shell": "d", "on_the_replaced_atom_when_undoped_percent": 0.8}, "scattering_potential_for_holes_eV_ang3": 41.0}}, "run_times": ["PBEsol relaxation of a doped cell in VASP, 6 runs (64 atoms): 260 to 514 s each on 8 vCPUs (AMD EPYC, Intel Xeon).", "r²SCAN relaxation of a doped cell in VASP, 2 runs (64 atoms): 562 to 3,084 s each on 32 vCPUs (AMD EPYC, Intel Xeon).", "r²SCAN bands of the doped cell in VASP (64 atoms): 992 s on 32 vCPUs (AMD EPYC).", "r²SCAN stress of the doped cell in VASP (64 atoms): 828 s on 32 vCPUs (AMD EPYC).", "r²SCAN stress of the undoped cell in VASP (64 atoms): 1,193 s on 32 vCPUs (AMD EPYC).", "r²SCAN bands of the undoped cell in VASP (64 atoms): 1,081 s on 32 vCPUs (AMD EPYC).", "r²SCAN bands of the undoped cell with carriers in a uniform background in VASP (64 atoms): 1,328 s on 32 vCPUs (AMD EPYC).", "TASK bands of the doped cell in VASP (64 atoms): 1,507 s on 32 vCPUs (AMD EPYC).", "TASK bands of the undoped cell in VASP (64 atoms): 1,298 s on 32 vCPUs (AMD EPYC).", "TASK bands of the undoped cell with carriers in a uniform background in VASP (64 atoms): 1,175 s on 32 vCPUs (AMD EPYC).", "LAK bands of the doped cell in VASP (64 atoms): 1,099 s on 32 vCPUs (AMD EPYC).", "LAK bands of the undoped cell in VASP (64 atoms): 1,475 s on 32 vCPUs (AMD EPYC).", "LAK bands of the undoped cell with carriers in a uniform background in VASP (64 atoms): 1,280 s on 32 vCPUs (AMD EPYC).", "HSE06 bands of the doped cell in VASP (64 atoms): 7,003 s on 32 vCPUs (Intel Xeon).", "HSE06 bands of the undoped cell in VASP (64 atoms): 7,566 s on 32 vCPUs (AMD EPYC).", "HSE06 bands of the undoped cell with carriers in a uniform background in VASP (64 atoms): 8,562 s on 32 vCPUs (AMD EPYC)."]}